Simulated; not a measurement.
{"formula": "Ba3Sb4Se9", "space_group": "P2_1/c", "property": "refractive index and optical absorption", "method": {"name": "r²SCAN+rVV10 by independent particles, moved to HSE06's gap, without excitons, local fields, phonons or spin–orbit coupling", "program": "dft", "known_error": "In our tests on 54 crystals with direct gaps over 1.2 eV, it missed the refractive index measured below the gap by 3% on average, while Abbe numbers were about a quarter too high, and absorption near the edge was often only half the measured."}, "notes": ["If p, d or f levels of Sb form a band edge, spin–orbit coupling mixes them, which can brighten a weak or forbidden transition, though not one that parity forbids, and can shrink the spread between polarisations.", "The onsets share the error of HSE06's gap. In our tests on 150 semiconductors to which it gave 1 to 4 eV, HSE06 missed the measured gap by 0.3 eV on average, and was up to about 1 eV too narrow in ionic ones.", "The remaining notes are on the crystal's structure and ground state.", "Without spin–orbit coupling, a narrow gap in r²SCAN+rVV10 of a compound of Sb, Te, Hg or Tl can be too wide as well as too narrow."], "caution": "Some of these results are doubtful; see the notes after them.", "values": {"refractive_index_at_long_wavelengths": 3.06, "electronic_permittivity": 9.36, "refractive_index_at_589_nm": 4.14, "refractive_index_at_589_nm_by_polarisation": {"at 8° from c": 3.49, "along b": 4.02, "nearly perpendicular to the bc plane": 4.82}, "birefringence_at_long_wavelengths": 0.314, "birefringence_at_589_nm": 1.332, "abbe_number": null, "onset_of_direct_absorption_at_1_per_μm_eV": 1.51, "onset_above_band_gap_eV": 0.08, "onset_of_direct_absorption_at_10_per_μm_eV": 2.14, "direct_absorption_at_589_nm_per_μm": 8.0, "efficiency_of_an_ideal_solar_cell_0.5_μm_thick_by_direct_absorption_percent": 26.3}, "structure": {"cell": {"a": 4.372, "b": 17.4, "c": 26.084, "beta": 99.56}, "sites": [["Ba", "4e", 0.0192, 0.0586, 0.2676], ["Ba", "4e", 0.0728, 0.1712, 0.8262], ["Ba", "4e", 0.195, 0.125, 0.4499], ["Sb", "4e", 0.3206, 0.659, 0.511], ["Sb", "4e", 0.4287, 0.0913, 0.6071], ["Sb", "4e", 0.4329, 0.0337, 0.1099], ["Sb", "4e", 0.501, 0.744, 0.3231], ["Se", "4e", 0.0985, 0.6377, 0.8093], ["Se", "4e", 0.1178, 0.6387, 0.3504], ["Se", "4e", 0.1996, 0.0535, 0.9335], ["Se", "4e", 0.2063, 0.5662, 0.9609], ["Se", "4e", 0.2809, 0.2298, 0.0358], ["Se", "4e", 0.3512, 0.7467, 0.5916], ["Se", "4e", 0.3973, 0.5497, 0.1359], ["Se", "4e", 0.4535, 0.5372, 0.6979], ["Se", "4e", 0.4669, 0.7051, 0.227]], "relaxed_in": "r²SCAN+rVV10", "starting_structure": "a guess, made by putting other elements into another crystal's structure, and relaxing or resizing it with learned potentials"}, "ground_state": {"method": "r²SCAN+rVV10", "program": "dft", "energy_above_hull_meV_per_atom": 1, "magnetic_order": "none"}, "notes_on_the_results": {"notes": ["Every transition is moved up by 0.35 eV, which makes the least direct gap 1.51 eV, as in HSE06. The band gap in HSE06 is 1.43 eV, and without phonons nothing is absorbed between the two.", "The transition across r²SCAN+rVV10's least direct gap, at Γ, is weak: its Kane energy 2|p|²/m is 0.36 eV, as a mean over polarisations. Several states lie at each end, and the Kane energy is summed over those at one end. The first transition at that point whose mean Kane energy is 1 eV or more lies 0.75 eV higher.", "Some polarisation reaches 1 per μm at 1.51 eV, and at 1.83 eV all of them do, a spread of 0.32 eV. The first polarisation lies along b and the last at 17° from c, 90° apart. In between, the strongest absorption falls back to 1.3 per μm, at 1.68 eV.", "Up to 9 eV, the mean ε₂, smoothed by 0.1 eV, has a peak of 12 at 2.9 eV.", "Light of 589 nm lies above the direct gap, so the index there is the real part of a complex one, which we haven't tested and which can change fast with the wavelength. The mean index doesn't rise from 656 nm to 486, where it is 3.75 and 3.61, so it has no Abbe number.", "Sunlight (AM1.5G) offers 31.7 mA/cm² above the band gap of 1.43 eV, of which a film 500 nm thick on a mirror, with no reflection at its front, absorbs 25.3 by direct transitions. With only the radiative loss of a perfect absorber with that gap, a film's efficiency would be 26.3%.", "Spin–orbit coupling, which is left out, narrows the least direct gap by 0.08 eV, and may move the onsets by as much."]}, "run_times": {"this_property": ["HSE06 single point with band energies (64 atoms, 4 k-points, bands at 3 k-points): 3.6 min on 32 vCPUs (Intel Xeon).", "r²SCAN+rVV10 single point with independent-particle optics (64 atoms, 10 k-points, 867 bands, k·p interpolation between the k-points): 3.9 min on 16 vCPUs (AMD EPYC).", "r²SCAN+rVV10 single point with independent-particle optics (64 atoms, 10 k-points, 1 k-point for the optics, 160 empty bands): 1.8 min on 16 vCPUs (AMD EPYC).", "Together these used 3.5 vCPU-hours."]}}